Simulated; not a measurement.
{"formula": "Hf", "space_group": "Im-3m", "property": "vacancy", "of": {"defect": "Hf vacancy", "charge": 0}, "method": {"name": "r²SCAN supercell, relaxed in a fixed cell", "program": "dft", "known_error": "In 25 pure metals the vacancy's energy was 0.3 eV from the measured one on average and up to 1.1 eV off; no alloy or metallic compound was checked, and of magnetic compounds only two oxides, whose O vacancies were 0.3 and 0.9 eV too high."}, "notes": ["It is in a supercell of 54 atoms that repeats every 10.6 Å.", "Its cell was run without spin, so no moment was looked for.", "The values leave out spin–orbit coupling.", "The remaining notes are on the crystal's structure and ground state.", "A real form can lie above another if it is made at high pressure or temperature. DFT can also misrank two forms, as r²SCAN puts rutile above anatase, and hcp Co above bcc."], "values": {"formation_energy_with_its_atom_put_in_its_element_eV": -1.33, "the_same_with_no_atom_moved_eV": 2.29, "formation_energy_with_its_atom_put_in_this_form_of_it_eV": -1.12, "element_as": "hcp Hf (space group P6_3/mmc)", "change_of_net_moment_muB": null}, "measured": ["Measured on Hf (α (hcp), P63/mmc): vacancy formation energy 2.45 eV."], "structure": {"cell": {"a": 3.539}, "sites": [["Hf", "2a", 0, 0, 0]], "relaxed_in": "r²SCAN", "starting_structure": "a calculated one from the Materials Project"}, "ground_state": {"method": "r²SCAN", "program": "dft", "energy_above_hull_meV_per_atom": 208, "magnetic_order": "none"}, "notes_on_the_results": {"notes": ["Since its energy is below zero, the perfect crystal would give up some Hf to the element.", "Relaxing moves the nearest atoms: 14 Hf by between 0.45 Å inwards and 0.18 Å outwards. The distances that shorten by 0.4 Å or more, to under 3.6 Å, are 12 Hf–Hf from 3.54 to 3.02 Å.", "The vacancy is set against the supercell relaxed without it, which lies 0.04 eV under the undistorted crystal. One Hf lies 9.2 Å away, about as far as the supercell reaches, yet its bond to one Hf, which is 6.1 Å from the defect, goes from 3.06 to 3.23 Å. So the distortion may be that of the defect and its copies together, and a lone one's may differ. A learned potential (PET-OMat) finds the crystal itself ready to distort, as DFT does, so DFT started from the undistorted crystal. Other minima weren't looked for, and one may be lower.", "The remaining notes are on the crystal's structure and ground state.", "Another structure of this formula, a measured one (COD 1539076) in space group P6_3/mmc, lies 208 meV per atom below the crystal."]}, "run_times": {"this_property": ["The learned potential PET-OMat, relaxations of a supercell with a vacancy (53 atoms, 1 defect position): 19 s on 16 vCPUs (AMD EPYC).", "r²SCAN relaxation in a fixed cell, 2 runs (3×3×3 k-mesh): 38 s (53 atoms, 9 steps) and 52 s (54 atoms, 6 steps) on 16 vCPUs (Intel Xeon).", "r²SCAN single point, 2 runs (1 atom): 5 s (1,458 k-points) and 6 s (6,912 k-points) on 4 vCPUs (Intel Xeon).", "r²SCAN single point, 3 runs: from 17 s (53 atoms, 3×3×3 k-mesh) to 79 s (53 atoms, 128 k-points) on 16 vCPUs (Intel Xeon), summing to 2.5 min.", "Together these used 71 vCPU-minutes.", "Its runs, timed or not, include those on the perfect crystal, but not any shared ones behind its element's energy."]}}